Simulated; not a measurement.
{"formula": "V2IrC", "space_group": "P6_3/mmc", "property": "plasma frequency and Fermi velocity", "method": {"name": "r²SCAN", "program": "The DFT code and BoltzTraP2 26.3.1", "known_error": "In our tests on 28 metals, its plasma frequencies missed the measured ones by 13% in the median and were mostly too high, most of all in the magnets Fe and FeSn, at 1.7 and 2.6 times the measured."}, "notes": ["BoltzTraP2 interpolated the bands from 408 irreducible k-points. The sums over the Fermi surface are at 300 K, without spin–orbit coupling. The plasma frequency is Drude's, unscreened. All electrons are taken to have one mean free path λ, which isn't calculated. Correlations that make electrons heavier are left out."], "structure": {"cell": {"a": 2.842, "c": 13.015}, "sites": [["V", "4f", "1/3", "2/3", 0.5873], ["Ir", "2c", "1/3", "2/3", 0.25], ["C", "2a", 0, 0, 0]], "relaxed_in": "r²SCAN", "starting_structure": "a calculated one, made by putting other elements into a structure from the Materials Project or the Crystallography Open Database and relaxing it with the learned potential PET-OMat"}, "values": {"plasma_frequency_eV": 4.62, "rms_fermi_velocity_1e5_m_per_s": 3.83, "resistivity_times_mean_free_path_1e-16_ohm_m2": 9.93, "lowest_plasma_frequency_eV": 3.75, "highest_plasma_frequency_eV": 4.99, "resistivity_times_mean_free_path_along_best_axis_1e-16_ohm_m2": 8.68, "resistivity_times_mean_free_path_along_worst_axis_1e-16_ohm_m2": 13.9}, "ground_state": {"method": "r²SCAN", "program": "dft", "energy_above_hull_meV_per_atom": 10, "magnetic_order": "none"}, "notes_on_the_results": {"notes": ["The plasma frequency is 4.99 eV in the ab plane and 3.75 along c, with a root mean square of 4.62. On their own k-mesh, these sums have 0.63 states per eV and atom at the Fermi level.", "The resistivity times λ is 8.68 × 10⁻¹⁶ Ω m² in the ab plane and 13.9 along c, with a harmonic mean of 9.93."]}, "run_times": {"this_property": ["r²SCAN single point with band energies, 2 runs (8 atoms, 588 k-points): 9 s (bands at 90 k-points) and 12 s (bands at 168 k-points) on 4 vCPUs (AMD EPYC).", "r²SCAN single point with band energies, 3 runs (8 atoms, 588 k-points): from 7 s (bands at 408 k-points) to 10 s (bands at 320 k-points) on 16 vCPUs (AMD EPYC), summing to 26 s.", "BoltzTraP2, band interpolation and Boltzmann transport, 3 runs (8 atoms, 9 bands): from 8 s (168 irreducible k-points) to 10 s (408 irreducible k-points) on 4 vCPUs (AMD EPYC), summing to 27 s.", "Together these used 10 vCPU-minutes."]}}